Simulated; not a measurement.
{"formula": "AgGaSiSe4", "space_group": "I-4", "property": "electric field gradients and quadrupole couplings", "method": {"name": "r²SCAN+rVV10", "program": "dft", "known_error": "In our tests on 74 crystals, 83 quadrupole couplings of various elements lay typically 10% from the measured ones, and within 25% four times in five, though small ones can be far off."}, "notes": ["The gradients are for atoms at rest. Vzz is the tensor's principal value of largest size. A coupling is the size of eQVzz/h, for the isotope's tabulated quadrupole moment Q (Stone, IAEA, INDC(NDS)-0833, 2021).", "The remaining notes are on the crystal's structure and ground state.", "r²SCAN+rVV10 puts Cu's and Ag's filled d levels too high, so such a compound's gap is typically 0.6 to 1.1 eV too narrow, and can close."], "caution": "Some of these results are doubtful; see the notes after them.", "values": {"sites": {"Ag": {"Vzz_1e21_V_per_m2": 5.62, "asymmetry": 0.0}, "Ga": {"Vzz_1e21_V_per_m2": 1.96, "asymmetry": 0.0, "Vzz_axis": "along c", "isotope": "69Ga", "quadrupole_coupling_size_MHz": 8.12, "highest_NQR_line_MHz": 4.06}, "Si": {"Vzz_1e21_V_per_m2": -0.24, "asymmetry": 0.0}, "Se": {"Vzz_1e21_V_per_m2": -23.8, "asymmetry": 0.89}}}, "structure": {"cell": {"a": 5.749, "c": 10.253}, "sites": [["Ag", "2a", 0, 0, 0], ["Ga", "2c", 0, 0.5, 0.25], ["Si", "2b", 0, 0, 0.5], ["Se", "8g", 0.2146, 0.2336, 0.6346]], "relaxed_in": "r²SCAN+rVV10", "starting_structure": "a guess, made by putting other elements into a structure that a learned potential had relaxed, and scaling its cell"}, "ground_state": {"method": "r²SCAN+rVV10", "program": "dft", "energy_above_hull_meV_per_atom": 0, "magnetic_order": "none"}, "notes_on_the_results": {"notes": ["By Löwdin's projections, Ga's p orbital along the axis of Vzz holds 0.58 electrons, and the two across it 0.59 each on average. These counts move charge from anions to cations, so they compare only between sites with like neighbours, and to about 0.03 electron. In our tests an imbalance of under 0.2 electron followed the gradient poorly.", "Where the asymmetry is near 1, Vzz's sign and axis say little."]}, "run_times": {"this_property": ["r²SCAN+rVV10 single point with electric field gradients (7 atoms, 245 k-points): 19 s on 4 vCPUs (AMD EPYC).", "r²SCAN+rVV10 single point (7 atoms, 245 k-points): 27 s on 4 vCPUs (AMD EPYC).", "Together these used 3.1 vCPU-minutes."]}}